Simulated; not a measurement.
{"formula": "Cs2Au2Se3", "space_group": "C2/c", "property": "effective masses", "method": {"name": "r²SCAN+rVV10 without spin–orbit coupling or phonons, as the bare bands' conductivity masses, averaged over each edge's carriers at 300 K", "program": "The DFT code and BoltzTraP2 26.3.1", "known_error": "In our tests against HSE06 with spin–orbit coupling, r²SCAN's mean masses were 8% off for the electrons of 12 semiconductors and 13% off for the holes of nine, which were mostly too light."}, "notes": ["A carrier's mass is the harmonic mean over directions.", "The distance to the next band is the least at one k-point, among the states within 0.1 eV of the edge.", "Spin–orbit coupling on its heavy atoms can change the masses markedly.", "Coordinates of k are in the reciprocal axes of the conventional cell.", "The remaining notes are on the crystal's structure and ground state.", "The gap in r²SCAN+rVV10 is typically 20 to 30% too narrow, by our tests."], "structure": {"cell": {"a": 9.66, "b": 13.333, "c": 7.178, "beta": 89.56}, "sites": [["Cs", "8f", 0.2282, 0.3929, 0.1353], ["Au", "8f", 0.0664, 0.2021, 0.4566], ["Se", "4e", 0, 0.0675, 0.25], ["Se", "8f", 0.1107, 0.3413, 0.6654]], "relaxed_in": "r²SCAN+rVV10", "starting_structure": "a measured one from the Crystallography Open Database"}, "values": {"electron_mass_mₑ": 0.97, "electron_masses_by_direction_mₑ": {"at 11° from the normal to the bc plane": 0.43, "at 11° from c": 1.5, "along b": 19}, "electron_density_of_states_mass_mₑ": 2.3, "effective_density_of_conduction_states_at_300_K_per_cm3": 9e+19, "conduction_bottom_at": "near k = (0.52, 0.02, −0.47)", "distance_to_the_next_conduction_band_eV": 0.59, "hole_mass_mₑ": 1.7, "hole_masses_by_direction_mₑ": {"at 8° from the normal to the bc plane": 0.65, "at 8° from c": 6.4, "along b": 29}, "hole_density_of_states_mass_mₑ": 5.1, "effective_density_of_valence_states_at_300_K_per_cm3": 2.9e+20, "valence_top_at": "near k = (0.52, 0.02, −0.47)", "distance_to_the_next_valence_band_eV": 0.12}, "ground_state": {"method": "r²SCAN+rVV10", "program": "dft", "energy_above_hull_meV_per_atom": 10, "magnetic_order": "none"}, "run_times": {"this_property": ["r²SCAN+rVV10 single point with band energies, 5 runs (14 atoms, 24 k-points): from 12 s (bands at 44 k-points) to 38 s (bands at 320 k-points) on 16 vCPUs (AMD EPYC), summing to 2.6 min.", "r²SCAN+rVV10 single point with band energies (14 atoms, 24 k-points, bands at 2 k-points): 16 s on 4 vCPUs (AMD EPYC).", "BoltzTraP2, band interpolation and Boltzmann transport (14 atoms, 7 bands, 543 irreducible k-points): 6 s on 4 vCPUs (Intel Xeon).", "Together these used 43 vCPU-minutes."]}}